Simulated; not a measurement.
{"formula": "YFeIrSi2", "space_group": "I-4m2", "property": "phonon-limited electrical resistivity", "method": {"name": "An attempt at harmonic phonons and their coupling to the electrons by linear response in r²SCAN, without spin–orbit coupling, and then at the Boltzmann equation, whose result our own script scales to the converged plasma energy", "program": "dft", "known_error": "In our tests it gave 0.35 to 1.6 times the measured resistivities of 37 compounds, and typically 0.85 times."}, "notes": ["By Drude's formula, the resistivity is scaled from the plasma energy on the Fermi surface's mesh to the converged one. The mean free path isn't scaled, and its change with the mesh isn't given. With an eighth of the points on the mesh for the Fermi surface, the resistivity comes out within 1%, and the wire's differs by under 1%. The full mesh's density of states is within 3% of the converged one. The phonons' own mesh wasn't refined. At q = (0.5, 0, 0.5) in the reciprocal axes of the cell that is given, where a distortion would double the primitive cell, the phonons are merely interpolated, so an instability there could be missed.", "Spin–orbit coupling is left out, which may matter with Ir.", "The remaining notes are on the crystal's structure and ground state.", "r²SCAN puts the magnetic metals Cr, Fe and Co too low in energy beside many of their compounds, so one that has been made can seem unstable, most of all where that element is among its competing phases.", "r²SCAN can give a metal moments that are too large, or that the real one lacks, and can choose the wrong order."], "caution": "Some of these results are doubtful; see the notes after them.", "values": {"resistivity_300K_microohm_cm": null}, "structure": {"cell": {"a": 4.016, "c": 9.793}, "sites": [["Y", "2a", 0, 0, 0], ["Fe", "2c", 0, 0.5, 0.25], ["Ir", "2d", 0, 0.5, 0.75], ["Si", "4e", 0, 0, 0.3736]], "relaxed_in": "r²SCAN", "starting_structure": "a calculated one from the Open Quantum Materials Database"}, "ground_state": {"method": "r²SCAN", "program": "dft", "energy_above_hull_meV_per_atom": 11, "magnetic_order": "antiferromagnetic"}, "notes_on_the_results": {"notes": ["No value is given. The ground state has moments, which a run in PBEsol didn't keep, and this calculation is of the crystal without them.", "The run's numbers follow all the same. They may be far off.", "The DFT code relaxed the crystal again in r²SCAN, where its volume is 0.9% smaller. Linear response gave its harmonic phonons and their coupling to the electrons, on a mesh that stands for a supercell 11 Å wide. The electrons' smearing of 0.4 eV, with which the phonons were calculated, can hide a weak charge-density wave. For the sums over the Fermi surface, the phonons and their coupling were interpolated onto a much denser mesh.", "By the Boltzmann equation, phonons give a perfect crystal 12.9 μΩ cm at 300 K, as the inverse of its mean conductivity. It is 17.5 in the plane of a and b, and 8.41 along c.", "Carriers, in r²SCAN: a plasma energy of 4.40 eV, 0.39 states per eV per atom at the Fermi level, and a root mean square speed of 0.54 × 10⁶ m/s. The plasma energy is a root mean square over directions. It is 3.76 in the plane of a and b, and 5.45 along c. The density of states is averaged over much less than 0.1 eV, and a mean over that range differs from it.", "Scattering: λ = 0.22, and λ_tr = 0.23 with each collision counted by how much it turns the current. Half of λ_tr comes from phonons under 18.7 meV. The lifetime, by Drude's formula, is 19.7 fs.", "In μΩ cm, the resistivity is 1207 λ_tr over the square of the plasma energy in eV, times 0.92 for how fully 300 K excites the phonons, and times 0.99 for the rest: the current favours the states that scatter least, and the bands change within kT of the Fermi level. With only the temperature and the phonons' excitation changed, as in Ziman's formula, it rises by 0.388% per K at 300 K, and falls to 1.61 μΩ cm at 77 K, where that formula errs high. Half of the resistivity at 77 K comes from phonons under 16.7 meV.", "The mean free path, weighted by the current, is 11.2 nm. A square wire 8 nm wide along c, the best of three directions at right angles, would have 17.2 μΩ cm, if its walls scatter every electron diffusely. Wires in other directions may differ: in our two tests on cubic metals, they gave up to 7% more in NiAl, and about twice as much in ReO₃."]}, "run_times": {"this_property": ["r²SCAN single point, 2 runs (5 atoms): 6 s (128 k-points) and 13 s (1,125 k-points) on 4 vCPUs (Intel Xeon).", "r²SCAN relaxation (5 atoms, 512 k-points, 6 steps): 17 s on 4 vCPUs (Intel Xeon).", "r²SCAN DFPT electron–phonon coupling with its ground state, Boltzmann resistivity and Eliashberg equations (5 atoms, 432 k-points, 16-point q-mesh, 8,192-point fine k- and q-mesh): 70 min on 16 vCPUs (Intel Xeon).", "Together these used 19 vCPU-hours."]}}